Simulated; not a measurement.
{"molecule": "HfCl2(NEt2)", "what": "The cross section and rate for the ionisation of dichloro(diethylamido)hafnium by electrons, with its polarisability, in the gas", "formula": "C4H10Cl2HfN", "ligands": {"NEt2": "diethylamido"}, "about": "Each species is calculated as one molecule in vacuum, in its lowest form found. Molecules are chosen to fill series, and some have never been made.", "series": ["The ions of MCl2(NEt2), in the gas", "The ions of HfCl2X, in the gas", "The ions of HfClₙ(NEt2), in the gas", "The ions of HfCl₃₋ₙ(NEt2)ₙ, in the gas"], "method": {"structure": "The lowest form found of the neutral, a doublet, from starts that the learned potential OrbMol-v2 proposed. It was relaxed in ωB97X-D3(BJ), in PySCF.", "cross_section": "The binary-encounter-Bethe (BEB) model of Kim and Rudd (Phys. Rev. A 50, 3954), a formula with no fitted constant, on the binding and kinetic energies of Hartree–Fock orbitals from PySCF 2.15.1. Those are in def2-TZVP. The level with the largest share (100%) of the orbital that ωB97X-D3(BJ)'s ion lacks is moved to ωB97M-V's vertical ionisation energy, as is any that lies above that, and the others keep Hartree–Fock's energies, which are often too deep. The rates depend strongly on those levels, so they're rougher than the peak. It's the total over all the ions that a collision gives, but leaves out excitation followed by autoionisation. Orbitals of like energies are listed together. Atoms beyond Ne have that basis uncontracted, and SBKJC core potentials, after Huo and Kim (Chem. Phys. Lett. 319, 576). Ionisation from those cores is left out.", "on_G₀W₀'s_levels": "The same sum, on ωB97X-D3(BJ)'s orbitals in that basis, with their binding energies from PySCF's G₀W₀ (density-fitted, by analytic continuation), and with no level moved. Each estimates a band of the photoelectron spectrum, without spin–orbit coupling, though beyond about 20 eV a real band often breaks up into satellites. Levels that DFT puts deeper than 40 eV only keep DFT's energies, and are marked so. A level's make-up is Löwdin's, in the free atoms' orbitals. Each spin has levels of its own, which only roughly stand for the ion's multiplets.", "dipole_and_polarisability": "ωB97M-V without its VV10 term, in PySCF, with all electrons in x2c-TZVPPall and diffuse functions. The polarisability is the electronic part alone, from the dipole in small static fields."}, "checks_against_measurements": ["On 1 measured peak cross section of a transition metal's compound, BEB on Hartree–Fock's levels is off by 0.30 Å² (2.0%), but that is too few to judge. BEB on G₀W₀'s levels is off by 9.7%.", "The rates, and the cross sections away from the peak, aren't checked.", "On 23 measured first photoelectron bands of transition metals' compounds (mostly closed shells), G₀W₀ is off by a mean of 0.25 eV (2.6%) and at most 0.7 eV, which passes the limit of 5% that was set beforehand. Their deeper levels aren't checked.", "On 16 measured polarisabilities (of hydrides, halides, three metallocenes and OsO4), ωB97M-V is off by a mean of 0.31 Å³ (3.6%), which passes the limit of 6% that was set beforehand, as do its trends. It had no case like this one, so this counts as unchecked."], "vertical_ionisation_energy_eV": {"ωB97M-V": 6.9, "PBE0-D3(BJ)": 6.9, "r²SCAN-D4": 6.95, "B2GP-PLYP-D3(BJ)": 6.83}, "Hartree–Fock_orbitals_[binding_eV,kinetic_eV,electrons]": [[8.0, 25.5, 1, "moved to the ionisation energy"], [9.9, 38.7, 1], [10.2, 40.5, 1], [12.2, 30.0, 2], [12.4, 25.8, 2], [12.6, 22.3, 4], [13.0, 31.6, 2], [13.3, 26.9, 2], [13.5, 30.3, 2], [13.9, 29.2, 3], [14.0, 27.0, 1], [14.4, 28.6, 2], [15.0, 30.3, 4], [15.9, 30.2, 2], [17.2, 27.9, 2], [17.8, 27.8, 4], [21.7, 36.8, 2], [23.5, 35.7, 2], [26.4, 39.2, 2], [28.4, 36.1, 2], [28.8, 15.7, 4], [32.6, 45.8, 2], [44.2, 44.5, 1], [45.6, 42.7, 5], [81.9, 33.1, 2], [306.2, 435.9, 8], [423.1, 601.9, 2]], "BEB_cross_section_Å²": {"8 eV": 0.207, "10 eV": 0.577, "12 eV": 1.1, "15 eV": 3.22, "20 eV": 8.36, "30 eV": 15.5, "50 eV": 21.4, "70 eV": 22.7, "100 eV": 22.0, "200 eV": 17.4, "500 eV": 10.1, "1000 eV": 6.12}, "its_peak": {"eV": 73, "Å²": 22.7}, "BEB_rate_coefficient_for_Maxwellian_electrons_m³_per_s": {"kT = 2 eV": {"value": 8.5e-16, "with_the_methods'_highest_and_lowest_ionisation_energies": [8.3e-16, 8.8e-16]}, "kT = 3 eV": {"value": 5.3e-15, "with_the_methods'_highest_and_lowest_ionisation_energies": [5.3e-15, 5.4e-15]}, "kT = 5 eV": {"value": 3.1e-14, "with_the_methods'_highest_and_lowest_ionisation_energies": [3.1e-14, 3.1e-14]}, "kT = 10 eV": {"value": 1.6e-13, "with_the_methods'_highest_and_lowest_ionisation_energies": [1.6e-13, 1.6e-13]}}, "on_G₀W₀'s_levels": {"G₀W₀_levels_[binding_eV,kinetic_eV,electrons,make-up]": [[7.0, 25.2, 1, "66% Hf 5d, 30% Hf 6s"], [9.1, 40.5, 2, "61% N 2p"], [11.3, 32.0, 2, "57% Cl 3p"], [11.6, 26.4, 2, "84% Cl 3p"], [11.8, 22.7, 4, "90% Cl 3p"], [12.1, 30.8, 2, "44% Cl 3p, 21% C 2p"], [12.5, 27.5, 2, "64% Cl 3p"], [12.7, 30.4, 2, "39% C 2p, 28% H 1s"], [13.1, 28.3, 2, "51% Cl 3p, 20% C 2p"], [13.1, 30.5, 2, "48% C 2p, 32% H 1s"], [13.6, 28.7, 2, "46% C 2p, 30% H 1s"], [14.0, 30.9, 4, "58% C 2p, 27% H 1s"], [14.8, 31.1, 2, "60% C 2p, 22% H 1s"], [16.1, 28.5, 4, "57% C 2p, 22% H 1s"], [16.5, 28.1, 2, "56% C 2p, 21% H 1s"], [19.4, 37.5, 2, "30% H 1s, 29% C 2p"], [21.1, 36.7, 2, "36% C 2s, 32% H 1s"], [23.2, 40.2, 2, "42% C 2s, 27% H 1s"], [24.2, 15.7, 4, "89% Cl 3s"], [24.8, 37.1, 2, "57% C 2s, 24% H 1s"], [27.8, 46.3, 2, "38% N 2s, 31% C 2s"], [41.2, 43.1, 4, "98% Hf 5p", "DFT's"], [41.6, 42.7, 2, "96% Hf 5p", "DFT's"], [73.5, 33.6, 2, "98% Hf 5s", "DFT's"], [280.2, 435.5, 8, "99% C 1s", "DFT's"], [392.1, 601.4, 2, "100% N 1s", "DFT's"]], "BEB_cross_section_Å²": {"8 eV": 0.192, "10 eV": 0.676, "12 eV": 1.41, "15 eV": 4.52, "20 eV": 10.4, "30 eV": 18.5, "50 eV": 24.7, "70 eV": 25.7, "100 eV": 24.7, "200 eV": 19.3, "500 eV": 11.2, "1000 eV": 6.72}, "its_peak": {"eV": 70, "Å²": 25.7}, "BEB_rate_coefficient_for_Maxwellian_electrons_m³_per_s": {"kT = 2 eV": 1e-15, "kT = 3 eV": 6.8e-15, "kT = 5 eV": 3.9e-14, "kT = 10 eV": 1.9e-13}, "agreement": "Its first level, at 6.96 eV, is 1% above ωB97M-V's vertical ionisation energy without its spin–orbit shift. Its peak is 13% above that on Hartree–Fock's levels, and its rate at kT = 3 eV is 27% above theirs."}, "in_ωB97M-V": {"dipole_moment_D": 3.67, "mean_polarisability_Å³": 19.7}, "atoms_in_ωB97X-D3(BJ)_Å": "Hf 0.000 0.000 0.000; Cl 2.360 0.122 -0.005; Cl -1.306 0.751 -1.806; C 0.663 -0.669 3.722; C 0.061 -1.334 2.487; N -0.867 -0.490 1.730; C -2.140 -0.226 2.377; C -3.075 0.557 1.467; H -0.114 -0.400 4.454; H 1.203 0.248 3.440; H 1.372 -1.348 4.220; H -0.441 -2.282 2.758; H 0.892 -1.635 1.812; H -2.611 -1.186 2.664; H -1.982 0.338 3.315; H -4.028 0.769 1.974; H -2.629 1.524 1.178; H -3.298 -0.003 0.545", "run_times": ["ωB97X-D3(BJ) relaxations of a neutral species, with its vibrations, and its single points in four functionals and with spin–orbit coupling, and its ions at that structure, its Hartree–Fock orbitals and its dipole in small fields, in PySCF (18 atoms): 2,223 s on 8 vCPUs (AMD EPYC).", "ωB97X-D3(BJ) single points of a neutral and its cation, with the neutral's Hartree–Fock orbitals and G0W0 levels, in PySCF (18 atoms): 331 s on 8 vCPUs (Intel Xeon)."]}